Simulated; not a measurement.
{"formula": "NaBaBSe3", "space_group": "C2/m", "property": "electric field gradients and quadrupole couplings", "method": {"name": "r²SCAN+rVV10", "program": "dft", "known_error": "In our tests on 74 crystals, 83 quadrupole couplings of various elements lay typically 10% from the measured ones, and within 25% four times in five, though small ones can be far off."}, "notes": ["The gradients are for atoms at rest. Vzz is the tensor's principal value of largest size. A coupling is the size of eQVzz/h, for the isotope's tabulated quadrupole moment Q (Stone, IAEA, INDC(NDS)-0833, 2021). A site's number counts its element's sites in the structure's order.", "The remaining notes are on the crystal's structure and ground state.", "The gap in r²SCAN+rVV10 is typically 20 to 30% too narrow, by our tests."], "caution": "Some of these results are doubtful; see the notes after them.", "structure": {"cell": {"a": 12.069, "b": 7.046, "c": 7.553, "beta": 104.93}, "sites": [["Na", "2a", 0, 0, 0], ["Na", "2c", 0, 0, 0.5], ["Ba", "4i", 0.3368, 0, 0.2757], ["B", "4i", 0.3324, 0, 0.7486], ["Se", "4i", 0.1931, 0, 0.8345], ["Se", "8j", 0.0994, 0.2635, 0.3016]], "relaxed_in": "r²SCAN+rVV10", "starting_structure": "a guess, made by putting other elements into another crystal's structure, and relaxing or resizing it with learned potentials"}, "values": {"sites": {"Na1": {"Vzz_1e21_V_per_m2": 0.6, "asymmetry": 0.37, "isotope": "23Na", "quadrupole_coupling_size_MHz": 1.51, "highest_NQR_line_MHz": 0.773}, "Na2": {"Vzz_1e21_V_per_m2": 0.31, "asymmetry": 0.46, "isotope": "23Na", "quadrupole_coupling_size_MHz": 0.777, "highest_NQR_line_MHz": 0.402}, "Ba": {"Vzz_1e21_V_per_m2": 2.92, "asymmetry": 0.19, "isotope": "137Ba", "quadrupole_coupling_size_MHz": 16.6, "highest_NQR_line_MHz": 8.37}, "B": {"Vzz_1e21_V_per_m2": 2.23, "asymmetry": 0.03, "Vzz_axis": "at 89° to its shortest bond (to Se)", "isotope": "11B", "quadrupole_coupling_size_MHz": 2.19, "highest_NQR_line_MHz": 1.1}, "Se1": {"Vzz_1e21_V_per_m2": 20.2, "asymmetry": 0.74}, "Se2": {"Vzz_1e21_V_per_m2": 18.1, "asymmetry": 0.85}}}, "ground_state": {"method": "r²SCAN+rVV10", "program": "dft", "energy_above_hull_meV_per_atom": 0, "magnetic_order": "none"}, "notes_on_the_results": {"notes": ["By Löwdin's projections, B's p orbital along the axis of Vzz holds 0.63 electrons, and the two across it 0.84 each on average. These counts move charge from anions to cations, so they compare only between sites with like neighbours, and to about 0.03 electron. In our tests such counts followed large changes of a gradient, but not always those of about 10%.", "Where the asymmetry is near 1, Vzz's sign and axis say little."]}, "run_times": {"this_property": ["r²SCAN+rVV10 single point with electric field gradients (12 atoms, 135 k-points): 24 s on 16 vCPUs (Intel Xeon).", "r²SCAN+rVV10 single point (12 atoms, 135 k-points): 16 s on 16 vCPUs (AMD EPYC).", "Together these used 11 vCPU-minutes."]}}